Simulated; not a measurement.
{"formula": "SrAl7", "space_group": "Fm-3m", "property": "electric field gradients and quadrupole couplings", "method": {"name": "r²SCAN", "program": "dft", "known_error": "In our tests on 74 crystals, 83 quadrupole couplings of various elements lay typically 10% from the measured ones, and within 25% four times in five, though small ones can be far off."}, "notes": ["The gradients are for atoms at rest. Vzz is the tensor's principal value of largest size. A coupling is the size of eQVzz/h, for the isotope's tabulated quadrupole moment Q (Stone, IAEA, INDC(NDS)-0833, 2021). A site's number counts its element's sites in the structure's order."], "values": {"sites": {"Sr": {"Vzz_1e21_V_per_m2": 0.0}, "Al1": {"Vzz_1e21_V_per_m2": 0.0}, "Al2": {"Vzz_1e21_V_per_m2": -1.11, "asymmetry": 0.64, "Vzz_axis": "along ⟨110⟩ (towards a neighbouring Sr)", "isotope": "27Al", "quadrupole_coupling_size_MHz": 3.94, "highest_NQR_line_MHz": 1.11}}}, "structure": {"cell": {"a": 8.481}, "sites": [["Sr", "4a", 0, 0, 0], ["Al", "4b", 0.5, 0.5, 0.5], ["Al", "24d", 0, 0.25, 0.25]], "relaxed_in": "r²SCAN", "starting_structure": "a guess, made by putting other elements into a known structure and scaling its cell"}, "ground_state": {"method": "r²SCAN", "program": "dft", "energy_above_hull_meV_per_atom": 321, "magnetic_order": "none"}, "notes_on_the_results": {"notes": ["By Löwdin's projections, Al2's p orbital along the axis of Vzz holds 0.70 electrons, and the two across it 0.63 each on average. These counts move charge from anions to cations, so they compare only between sites with like neighbours, and to about 0.03 electron. In our tests an imbalance of under 0.2 electron followed the gradient poorly."]}, "run_times": {"this_property": ["r²SCAN single point with electric field gradients, 2 runs (8 atoms): 4 s (11×11×11 k-mesh) and 5 s (14×14×14 k-mesh) on 4 vCPUs (AMD EPYC).", "r²SCAN single point (8 atoms, 9×9×9 k-mesh): 6 s on 4 vCPUs (AMD EPYC).", "Together these used 60 vCPU-seconds."]}}